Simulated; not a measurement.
{"formula": "C16H17N", "space_group": "P2_1", "property": "relaxed structure and formation energy", "method": {"name": "r²SCAN+rVV10", "program": "dft", "known_error": "On molecular and organic crystals with hydrogen in our tests, none with a Hubbard U, it put 14 formation energies 0.1 eV per atom below their measured enthalpies, and made volumes 5% too small, on average. Its competing phases and elements may have used any of our builds. Put on one zero, their energies agreed within 0.13 meV per atom in nine of ten, but about one magnetic run in fifty ended in another state."}, "notes": ["A learned potential took the relaxation's first steps, and DFT finished it. No distortion of lower symmetry was looked for, except any that an order of spins or orbitals brings, so the crystal may be unstable against one.", "The hull is built from a list of measured and predicted phases of these elements, in the same method. Most of those were relaxed by a learned potential and then loosely by DFT, which in a few left the potential's cell as it was.", "The formation energy leaves out zero-point energy, which matters with so much hydrogen.", "The cohesive energy is relative to free atoms, and not to free molecules.", "An organic compound can lie far above the hull and still keep, since its bonds change only over high barriers.", "The groups are judged by their atoms' distances, and leave out bonds to metals.", "A label such as C1 counts that element's sites, in the structure's order.", "The formation energy is relative to graphite, H₂ molecules and N₂ molecules.", "Our list of phases has no other structure of this formula, so none was compared.", "In a crystal of molecules, the gap in r²SCAN+rVV10 was typically 35 to 45% narrower than by G₀W₀ in our tests."], "structure": {"cell": {"a": 7.633, "b": 8.63, "c": 9.474, "beta": 98.39}, "sites": [["C", "2a", 0.004, 0, 0.3395], ["C", "2a", 0.034, 0.8185, 0.6941], ["C", "2a", 0.1172, 0.2577, 0.3863], ["C", "2a", 0.1389, 0.0978, 0.4027], ["C", "2a", 0.1463, 0.5609, 0.7421], ["C", "2a", 0.1656, 0.7202, 0.76], ["C", "2a", 0.1899, 0.1858, 0.9157], ["C", "2a", 0.2451, 0.1041, 0.0407], ["C", "2a", 0.2832, 0.1734, 0.8003], ["C", "2a", 0.2814, 0.6374, 0.2854], ["C", "2a", 0.3065, 0.03, 0.4749], ["C", "2a", 0.3953, 0.0108, 0.0497], ["C", "2a", 0.4334, 0.0802, 0.8088], ["C", "2a", 0.4643, 0.5626, 0.3154], ["C", "2a", 0.4781, 0.0652, 0.4231], ["C", "2a", 0.489, 0.9995, 0.9351], ["H", "2a", 0.0193, 0.8756, 0.3529], ["H", "2a", 0.0495, 0.9428, 0.706], ["H", "2a", 0.0733, 0.259, 0.9079], ["H", "2a", 0.1714, 0.1127, 0.1297], ["H", "2a", 0.2207, 0.3336, 0.4371], ["H", "2a", 0.2103, 0.622, 0.3767], ["H", "2a", 0.2032, 0.5853, 0.1918], ["H", "2a", 0.2486, 0.484, 0.793], ["H", "2a", 0.2389, 0.2345, 0.7016], ["H", "2a", 0.282, 0.7675, 0.825], ["H", "2a", 0.2964, 0.9134, 0.517], ["H", "2a", 0.2942, 0.7613, 0.2661], ["H", "2a", 0.3957, 0.4244, 0.0573], ["H", "2a", 0.4386, 0.9447, 0.1459], ["H", "2a", 0.4253, 0.472, 0.5714], ["H", "2a", 0.4462, 0.4372, 0.3319], ["H", "2a", 0.4784, 0.1463, 0.3355], ["N", "2a", 0.4383, 0.1315, 0.5555]], "relaxed_in": "r²SCAN+rVV10", "before_relaxation": {"source": "a measured one from the Crystallography Open Database", "space_group": "P2_1", "cell": {"a": 7.736, "b": 8.914, "c": 9.594, "beta": 98.84}, "sites": [["C", "2a", 0.0048, 0, 0.3399], ["C", "2a", 0.0313, 0.8082, 0.6976], ["C", "2a", 0.1194, 0.2494, 0.3827], ["C", "2a", 0.1397, 0.0948, 0.4009], ["C", "2a", 0.145, 0.5589, 0.7412], ["C", "2a", 0.1631, 0.7131, 0.7608], ["C", "2a", 0.19, 0.1835, 0.9126], ["C", "2a", 0.2419, 0.1012, 0.0352], ["C", "2a", 0.2832, 0.1708, 0.7994], ["C", "2a", 0.2878, 0.635, 0.281], ["C", "2a", 0.3057, 0.0279, 0.4753], ["C", "2a", 0.3866, 0.0079, 0.0445], ["C", "2a", 0.4286, 0.0774, 0.808], ["C", "2a", 0.4676, 0.56, 0.3132], ["C", "2a", 0.4769, 0.0614, 0.4267], ["C", "2a", 0.4797, 0.9954, 0.9322], ["H", "2a", 0.016, 0.8898, 0.3543], ["H", "2a", 0.041, 0.9158, 0.7101], ["H", "2a", 0.086, 0.2488, 0.9049], ["H", "2a", 0.176, 0.1038, 0.1121], ["H", "2a", 0.214, 0.3098, 0.424], ["H", "2a", 0.22, 0.6198, 0.3627], ["H", "2a", 0.221, 0.5888, 0.194], ["H", "2a", 0.239, 0.4958, 0.7863], ["H", "2a", 0.246, 0.2308, 0.7129], ["H", "2a", 0.267, 0.7518, 0.8173], ["H", "2a", 0.296, 0.9238, 0.5138], ["H", "2a", 0.298, 0.7478, 0.265], ["H", "2a", 0.418, 0.4298, 0.0613], ["H", "2a", 0.421, 0.9498, 0.1288], ["H", "2a", 0.436, 0.4828, 0.5636], ["H", "2a", 0.452, 0.4518, 0.3274], ["H", "2a", 0.478, 0.1328, 0.3476], ["N", "2a", 0.4356, 0.1282, 0.5574]]}}, "values": {"formation_energy_eV_per_atom": -0.007, "energy_above_hull_meV_per_atom": 169, "cohesive_energy_eV_per_atom": 4.94, "band_gap_eV": 4.11, "gap_is_direct": true, "least_direct_gap_eV": 4.11, "density_g_per_cm3": 1.2, "volume_Å3_per_atom": 9.08, "magnetic_order": "none", "covalent_groups_of_non_metals_per_formula_unit": {"C16H17N": 1}, "dimensions_of_bonding": 0, "is_polar": true, "nearest_neighbours_Å": {"C–H": 1.08, "C–C": 1.39, "C–N": 1.45}, "neighbours": {"C1, C2, C3, C5, C6, C7, C8, C9, C12 and C16": "1 H at 1.08 to 1.09 Å and 2 C at 1.39 to 1.40 Å (C–C–C 119 to 121°)", "C4 and C13": "3 C at 1.39 to 1.51 Å", "C10": "3 H at 1.09 Å and 1 C at 1.53 Å", "C11 and C14": "1 H at 1.09 to 1.11 Å, 1 N at 1.46 Å and 2 C at 1.48 to 1.53 Å", "C15": "2 H at 1.09 Å (116° apart), 1 N at 1.45 Å and 1 C at 1.50 Å (N–C–C 59°)", "H1, H2, H3, H4, H5, H6, H7, H8, H9, H10, H11, H12, H13, H14, H15, H16 and H17": "1 C at 1.08 to 1.11 Å", "N": "3 C (1 at 1.45 and 2 at 1.46 Å)"}, "lowest_mixture_of_other_formulas": [{"formula": "CH4", "space_group": "I-43m", "share_of_atoms": 0.515, "formation_energy_eV_per_atom": -0.258, "structure_is_from": "the Materials Project"}, {"formula": "C", "share_of_atoms": 0.368}, {"formula": "NH3", "space_group": "P2_13", "share_of_atoms": 0.118, "formation_energy_eV_per_atom": -0.365, "structure_is_from": "the Materials Project"}], "energy_above_that_mixture_meV_per_atom": 169}, "measured": ["Measured at 98 K: a = 7.736 Å, b = 8.914 Å, c = 9.594 Å and β = 98.84° (Chem.Commun., 2013; COD 7109495). The relaxed volume is 5.6% smaller. In the measured cell, the relaxed fractional coordinates put every atom but H within 0.08 Å of its measured place, and every H within 0.23 Å. A measured place of H is often rough, above all where it was found with X-rays, which hardly see H and put it too near the atom that it is bonded to."], "notes_on_the_results": {"notes": ["Its volume ends 6% smaller than in the measured structure from which it began. The calculation leaves out thermal and zero-point expansion.", "The strongest bonds, judged by their lengths, form separate C₁₆H₁₇N groups, and the shortest contact between those is H–H at 2.21 Å. Between atoms other than H it is C–C at 3.46 Å.", "No moments survive from a start with parallel spins.", "The band gap is direct, at the zone-boundary point k = (0.5, 0, 0). Here k is in the reciprocal axes of the conventional cell."]}, "run_times": {"relaxation_and_ground_state": ["The learned potential PET-MAD, first guess at the structure, which DFT may not use (68 atoms): 43 s on 4 vCPUs (AMD EPYC).", "r²SCAN+rVV10 single point (68 atoms, 18 k-points, spin-polarised): 23 s on 16 vCPUs (AMD EPYC).", "r²SCAN+rVV10 relaxation, 2 runs (68 atoms): 26 s (60 k-points, 2 steps) and 42 s (18 k-points, 13 steps) on 16 vCPUs (AMD EPYC).", "r²SCAN+rVV10 single point with band energies, 3 runs (68 atoms, 3×3×3 k-mesh): from 15 s (bands at 10 k-points) to 43 s (bands at 70 k-points) on 16 vCPUs (AMD EPYC), summing to 77 s.", "Together these used 48 vCPU-minutes."]}}